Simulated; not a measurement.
{"formula": "Ge2AsS2", "space_group": "C2/m", "property": "surface energy and work function", "of": {"face": "(4 0 1)", "termination": "S, with Ge at 1.26 Å, S at 2.55 Å, As at 3.25 Å, Ge at 3.63 Å, S at 3.74 Å and Ge at 4.12 Å beneath it as cut"}, "method": {"name": "r²SCAN+rVV10 on a slab", "program": "dft", "known_error": "In our r²SCAN tests, work functions were 0.2 eV too low on average and up to 0.7 (37 faces of 16 crystals), and five elements' mean surface energies within 21% of measurement; compounds' are untested."}, "notes": ["The surface stress is rough: in our test on one face of a metal, it went from 0.8 to 1.9 N/m with the mesh and the thickness.", "Layers, chains or molecules can stay where they began, with forces under the limit, so the outer atoms' moves are unsure.", "The cut isn't flat, but goes round some atoms.", "The cut breaks 3.2 Ge–S (2.69 Å) bonds per nm², for the two new faces together.", "The slab is bare and stoichiometric. A learned potential (PET-OMat) chose its cut, and r²SCAN+rVV10 relaxed it from the crystal's own positions, with its middle held. A reconstruction may have been missed, and no other thickness was tried."], "caution": "Some of these results are doubtful; see the notes after them.", "values": {"surface_energy_J_per_m2": null, "work_function_eV": 4.59, "tensile_surface_stress_averaged_over_directions_N_per_m": -0.2, "outer_atoms_move_out_from_slab_middle_A": {"S": -0.13}}, "structure": {"cell": {"a": 19.172, "b": 3.482, "c": 7.141, "beta": 97.17}, "sites": [["Ge", "4i", 0.1053, 0, 0.3783], ["Ge", "4i", 0.3371, 0, 0.0869], ["As", "4i", 0.2378, 0, 0.3831], ["S", "4i", 0.0969, 0, 0.759], ["S", "4i", 0.4273, 0, 0.8272]], "relaxed_in": "r²SCAN+rVV10", "starting_structure": "a calculated one from the Alexandria database", "slab": {"atoms": 30, "thickness_A": 11.2, "surface_cell": {"a": 3.48, "b": 18.25, "gamma": 84.5}}}, "ground_state": {"method": "r²SCAN+rVV10", "program": "dft", "energy_above_hull_meV_per_atom": 197, "magnetic_order": "none"}, "notes_on_the_results": {"notes": ["Relaxed in a learned potential, the crystal would itself distort in this face's cell. That may have lowered the surface energy by up to 0.15 J/m², so it isn't given as a value. The slab's free planes may have distorted too, so its other values are less sure.", "Another cut of this face, which the learned potential puts about as low or lower, wasn't calculated to the end or failed a check.", "The remaining notes are on the crystal's structure and ground state.", "Started from a learned potential's guess instead, DFT relaxes the crystal into another form, with space group C2/m and 22.35 Å³ per atom, which is 44 meV per atom lower, and which the energy above the hull doesn't count."]}, "run_times": {"this_property": ["The learned potential PET-OMat, first guess at the structure, which DFT may not use (10 atoms): 14 s on 4 vCPUs (AMD EPYC).", "The learned potential PET-OMat, screening and relaxations of candidate slabs, 3 runs (at most 112 atoms): from 52 s (1 face) to 6.2 min (14 faces) on 16 vCPUs (AMD EPYC), summing to 8.6 min.", "r²SCAN+rVV10 relaxation in a fixed cell, 4 runs (cell with vacuum): from 55 s (20 atoms, 66 k-points, 15 steps) to 3.8 min (60 atoms, 24 k-points, 11 steps) on 16 vCPUs (AMD EPYC), summing to 7.6 min.", "r²SCAN+rVV10 single point, 7 runs: from 20 s (20 atoms, 128 k-points, cell with vacuum) to 84 s (60 atoms, 40 k-points, cell with vacuum) on 16 vCPUs (AMD EPYC), summing to 5.3 min.", "Together these used 5.8 vCPU-hours.", "These runs were for 4 cuts of its faces together."]}}